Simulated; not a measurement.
{"formula": "BaGdAgSe3", "space_group": "Cmcm", "property": "Mössbauer parameters", "of": {"nucleus": "155Gd"}, "method": {"name": "r²SCAN+rVV10", "program": "dft", "known_error": "In our tests its isomer shifts missed 17 measured ones by 0.02 mm/s on average, of a range of 0.7."}, "notes": ["The parameters are for atoms at rest. Velocities are for the γ ray of 86.5 keV. The coupling is eQVzz, for the ground level's tabulated quadrupole moment Q of +1270 mb (Stone, IAEA, INDC(NDS)-0833, 2021).", "The isomer shift is against a source in SmPd₃, from the density at the nucleus by a straight line that is fitted to the measured shifts of 17 sites. Thirteen of those sites are in closely related silicides, and none is in an oxide. In our tests on three metals, Vzz was 0.4 to 1.6 times the measured one.", "Spin–orbit coupling is left out, which can move the gradients at and beside Gd. In our tests it moved some heavy elements' by next to nothing, and Bi's in Bi₂Se₃ by over half.", "The gradients are those of the magnetic state, whose order, uneven filling of the orbitals or slight distortion can give a site a gradient or an asymmetry that the structure's symmetry forbids.", "The remaining notes are on the crystal's structure and ground state.", "The gap in r²SCAN+rVV10 is typically 20 to 30% too narrow, by our tests.", "r²SCAN+rVV10 can choose the wrong magnetic order, or give one to a crystal that really has none."], "values": {"sites": {"Gd": {"isomer_shift_mm_per_s": 0.56, "quadrupole_coupling_mm_per_s": 2.14, "Vzz_1e21_V_per_m2": 4.86, "asymmetry": 0.11, "Vzz_axis": "at 56° to its shortest bond (to Se)"}}}, "structure": {"cell": {"a": 4.273, "b": 14.118, "c": 10.734}, "sites": [["Ag", "4c", 0, 0.4691, 0.25], ["Ba", "4c", 0, 0.7501, 0.25], ["Gd", "4a", 0, 0, 0], ["Se", "4c", 0, 0.0793, 0.25], ["Se", "8f", 0, 0.3623, 0.0514]], "relaxed_in": "r²SCAN+rVV10", "starting_structure": "a calculated one, made by putting other elements into a structure from the Materials Project or the Crystallography Open Database and relaxing it with the learned potential PET-OMat"}, "ground_state": {"method": "r²SCAN+rVV10", "program": "dft", "energy_above_hull_meV_per_atom": 0, "magnetic_order": "antiferromagnetic"}, "notes_on_the_results": {"notes": ["No hyperfine field is given, since in our tests at Eu and Gd its contact part was 3 to 8 times the whole measured field."]}, "run_times": {"this_property": ["r²SCAN+rVV10 single point with electric field gradients (24 atoms, 72 k-points, spin-polarised): 81 s on 16 vCPUs (AMD EPYC)."]}}